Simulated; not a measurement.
{"formula": "VWMo", "space_group": "Cm", "property": "relaxed structure and formation energy", "method": {"name": "r²SCAN", "program": "dft", "known_error": "On alloys and other crystals with few anions or none in our tests, it missed measured formation enthalpies by 0.05 eV per atom and volumes by 1.5% on average. Its competing phases and elements may have used any of our builds. Put on one zero, their energies agreed within 0.13 meV per atom in nine of ten, but about one magnetic run in fifty ended in another state."}, "notes": ["A learned potential took the relaxation's first steps, and DFT finished it. No distortion of lower symmetry was looked for, except any that an order of spins or orbitals brings, so the crystal may be unstable against one.", "The values with spin–orbit coupling rest on a further run, with no atom moved. All the others leave it out.", "The hull is built from a list of measured and predicted phases of these elements, in the same method. Most of those were relaxed by a learned potential and then loosely by DFT, which in a few left the potential's cell as it was.", "In our tests the cohesive energies of 22 transition metals missed by 0.4 eV per atom on average, and a compound carries its elements' errors in proportion.", "The states at the Fermi level are averaged over about 0.1 eV.", "A label such as V1 counts that element's sites, in the structure's order.", "The formation energy is relative to bcc V, bcc W and bcc Mo."], "structure": {"cell": {"a": 9.299, "b": 4.372, "c": 5.363, "beta": 125.01}, "sites": [["V", "2a", 0, 0, 0], ["V", "2a", 0.3344, 0, 0.5052], ["W", "2a", 0.0028, 0, 0.5068], ["W", "2a", 0.668, 0, 0.0041], ["Mo", "2a", 0.3368, 0, 0.0063], ["Mo", "2a", 0.6695, 0, 0.5016]], "relaxed_in": "r²SCAN", "before_relaxation": {"source": "a calculated one from the Alexandria database", "space_group": "Cm", "cell": {"a": 9.373, "b": 4.391, "c": 5.392, "beta": 125.12}, "sites": [["V", "2a", 0, 0, 0], ["V", "2a", 0.3339, 0, 0.5041], ["W", "2a", 0.0021, 0, 0.5056], ["W", "2a", 0.6672, 0, 0.0029], ["Mo", "2a", 0.3363, 0, 0.0052], ["Mo", "2a", 0.6694, 0, 0.5014]]}}, "values": {"formation_energy_eV_per_atom": -0.11, "energy_above_hull_meV_per_atom": 7, "cohesive_energy_eV_per_atom": 6.2, "band_gap_eV": 0.0, "states_at_fermi_level_per_eV_per_atom": 0.49, "unenhanced_sommerfeld_coefficient_mJ_per_K2_per_mol_of_atoms": 1.17, "density_g_per_cm3": 12.3, "volume_Å3_per_atom": 14.88, "magnetic_order": "none", "formation_energy_with_spin_orbit_eV_per_atom": -0.101, "band_gap_with_spin_orbit_eV": 0.0, "states_at_fermi_level_with_spin_orbit_per_eV_per_atom": 0.5, "dimensions_of_bonding": 3, "is_polar": true, "nearest_neighbours_Å": {"V–Mo": 2.66, "V–W": 2.66, "W–Mo": 2.66}, "neighbours": {"V1": "5 W (4 at 2.66 to 2.70 and 1 at 3.10 Å), 6 Mo (3 at 2.67 to 2.68 and 3 at 3.10 to 3.11 Å) and 3 V (1 at 2.71 and 2 at 3.08 Å)", "V2": "5 Mo (4 at 2.66 to 2.69 and 1 at 3.13 Å), 6 W (3 at 2.69, 1 at 3.09 and 2 at 3.10 Å) and 3 V (1 at 2.71 and 2 at 3.08 Å)", "W1": "5 V (4 at 2.66 to 2.70 and 1 at 3.09 Å), 6 Mo (3 at 2.69 to 2.70 and 3 at 3.08 to 3.10 Å) and 3 W (1 at 2.71 and 2 at 3.09 Å)", "W2": "5 Mo (4 at 2.66 to 2.70 and 1 at 3.09 Å), 6 V (2 at 2.68, 1 at 2.69 and 3 at 3.10 Å) and 3 W (1 at 2.71 and 2 at 3.09 Å)", "Mo1": "5 V (3 at 2.67, 1 at 2.69 and 1 at 3.11 Å), 3 Mo (1 at 2.68 and 2 at 3.11 Å) and 6 W (3 at 2.69 to 2.70 and 3 at 3.09 to 3.10 Å)", "Mo2": "5 W (4 at 2.66 to 2.70 and 1 at 3.08 Å), 6 V (3 at 2.66 to 2.68 and 3 at 3.10 to 3.13 Å) and 3 Mo (1 at 2.68 and 2 at 3.11 Å)"}, "lowest_mixture_of_other_formulas": [{"formula": "V2Mo3", "space_group": "R-3m", "share_of_atoms": 0.556, "formation_energy_eV_per_atom": -0.137, "structure_is_from": "Alexandria"}, {"formula": "VW3", "space_group": "Fm-3m", "share_of_atoms": 0.444, "formation_energy_eV_per_atom": -0.092, "structure_is_from": "the Materials Project"}], "energy_above_that_mixture_meV_per_atom": 7}, "notes_on_the_results": {"notes": ["Another structure of this formula, one from OQMD in space group I4mm, lies 7 meV per atom below the crystal. That structure has a formation energy of −0.117 eV per atom and 14.8 Å³ per atom, and is listed with 3 atoms in its primitive cell. On its own mesh of k-points, that structure's gap is zero in r²SCAN.", "No lower state came from starting with parallel or opposed spins."]}, "run_times": {"relaxation_and_ground_state": ["The learned potential PET-OMat, first guess at the structure, which DFT may not use (6 atoms): 10 s on 4 vCPUs (AMD EPYC).", "r²SCAN single point, 10 runs (6 atoms): from 14 s (384 k-points, light settings) to 54 s (384 k-points, spin-polarised, light settings) on 4 vCPUs (Intel Xeon), summing to 5.0 min.", "r²SCAN single point, 4 runs (12 atoms, 192 k-points, spin-polarised, light settings): 9 to 19 s each on 16 vCPUs, summing to 61 s.", "r²SCAN relaxation, 2 runs (6 atoms, 5 steps): 9 s (480 k-points) and 12 s (972 k-points) on 16 vCPUs (AMD EPYC).", "r²SCAN single point with band energies (6 atoms, 588 k-points, bands at 614 k-points): 8 s on 16 vCPUs (AMD EPYC).", "r²SCAN single point with density of states (6 atoms, 240 k-points, 1,920-point k-mesh for the density of states): 20 s on 16 vCPUs (Intel Xeon).", "r²SCAN+SOC single point with density of states (6 atoms, 240 k-points, 1,920-point k-mesh for the density of states): 53 s on 16 vCPUs (Intel Xeon).", "Together these used 64 vCPU-minutes."]}}